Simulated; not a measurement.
{"formula": "LaRu2P2", "space_group": "I4/mmm", "property": "Bader charges", "method": {"name": "r²SCAN, with Bader's analysis of the density", "program": "our DFT code", "known_error": "In our tests on over 100 crystals, our DFT code's and VASP's mean charges of an element differed by 0.01 e in the median, and by about 0.3 e at most, in perchlorates, where our DFT code's match a calculation with all the electrons."}, "notes": ["A Bader charge is not an oxidation state: in a salt it's usually smaller, and in an alloy it also counts how the atoms share the space.", "Our own script averages the atoms' charges, and gives any maximum of the density on a bond between two like atoms of a non-metal or metalloid to those atoms.", "Electrons between the atoms, as in an electride, count as an atom's unless the density has a maximum there."], "values": {"mean_charges_e": {"La": 1.59, "Ru": -0.21, "P": -0.59}, "mean_basin_volumes_Å3": {"La": 21.5, "Ru": 16.3, "P": 17.4}}, "structure": {"cell": {"a": 4.027, "c": 10.959}, "sites": [["La", "2a", 0, 0, 0], ["Ru", "4d", 0, 0.5, 0.25], ["P", "4e", 0, 0, 0.3547]], "relaxed_in": "r²SCAN", "starting_structure": "a calculated one from the Materials Project"}, "ground_state": {"method": "r²SCAN", "program": "our DFT code", "energy_above_hull_meV_per_atom": 0, "magnetic_order": "none"}, "run_times": {"this_property": ["Our DFT code, r²SCAN single point with Bader charges (5 atoms, 972 k-points): 17 s on 4 vCPUs (Intel Xeon)."]}}